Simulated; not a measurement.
{"step": "SiI(CH3)3* → SiI(CH3)2* + CH3*", "face": "Cu(111)", "about": "Part of a network of reactions for the thermal atomic layer deposition of Cu on itself. The slab was cut from the crystal at rev-vdW-DF2's lattice (a = 3.608 Å), and is 6.2 Å thick, with its lowest 50% of atoms held. In rev-vdW-DF2's tests of this slab with Cl, CO and an adatom, a finer k-mesh than the energies' moved an energy of adsorption by up to 0.02 eV (1.4%), a wider cell (where the site was the same) by 0.03 eV (2.2%), and more held layers by 0.04 eV (3.0%), where the percentages are of those energies' mean size.", "method": "Plane-wave PAW DFT in our DFT code. rev-vdW-DF2 made the structures and vibrations, from starts that learned potentials proposed, and r²SCAN+rVV10, optB88-vdW and RPBE are single points on those structures. optB88-vdW is close kin to rev-vdW-DF2, so their agreement shows little, and RPBE has no dispersion, so it binds large fragments too weakly. A star marks what is adsorbed. Each fragment is alone in its cell on a clean face, where a film that grows is crowded and rough. Energies are electronic, with no zero-point energy unless they say so. The slab is Cu64, with its lowest 32 atoms held, in a cell of 0.90 nm² by 25 Å, with a dipole correction. Its k-mesh is 2×2 shifted for structures and 4×4 shifted for energies, which are extrapolated from a Gaussian smearing of 0.2 eV. Each energy had a search for lower electronic states. rev-vdW-DF2's also tested for a magnet, and the other methods have spin only where it found one. Wavenumbers are with the slab held still, so by the reduced mass the stretch of a bond to one of its atoms is too low, by up to about half where that atom is much the lighter. Reactants and products are each at their lowest found, and apart, from runs that aren't among those timed here. For a metal complex that any cycle doses, a whole silane, H2, O2, O3 and N2O, that is only among the forms in which it lands from the gas. Free molecules and solids were relaxed in rev-vdW-DF2 too, in cells and meshes of their own, and each method has one cutoff for them and the slab. Atoms count as bonded within 1.22 times the sum of their covalent radii plus 0.1 Å, and hollows of different stacking aren't told apart.", "search": "The learned potential PET-MAD began 36 scans and 80 guesses with the bonds half made, and refined the lowest. Another learned potential climbed from 32 copies of the lowest tops. DFT tried 1 of the lowest paths, and a lower one may exist. Moves between sites and conformers are taken to be faster than the step. One calculator jumped between all these structures, which is the likely cause of any warning on its trajectory's energy.", "known_errors": ["Against 15 barriers of small molecules on Ru, Rh, Ir and NiAl, derived from measurements (three are those of functionals that match molecular beams, one of them RPBE), the mean absolute error was 0.41 eV (46% of the mean size) in rev-vdW-DF2, 0.50 (55%) in r²SCAN+rVV10, 0.35 (39%) in optB88-vdW and 0.16 (18%) in RPBE. On average rev-vdW-DF2 put the 7 from the gas 0.56 eV (77%) too low, the 5 splittings on the surface 0.29 eV (31%) too low and the 3 recombinations 0.28 eV (22%) too high. In rev-vdW-DF2, 29 differences between them of over 0.2 eV (0.87 on average) were 58% off, and 86% had the right sign. So rev-vdW-DF2 missed our pass mark (0.2 eV and 25%, with differences under 50% off and 85% right in sign). RPBE met it. Trends between faces are barely tested. No measured case had a halogen, a precursor or a large ligand, or was on Mo or a silicide.", "A random 162 steps were searched again on PET-MAD alone, about three times as hard and from another seed. In rev-vdW-DF2 its top was over 0.1 eV lower (about 14% of a typical barrier) in 24, and that much higher in 11. Only 10 of the lower ones were converged saddles that lead to the products, and those were at most 0.5 eV lower.", "As a test of the program alone, VASP made r²SCAN+rVV10 single points on the same structures for 1099 steps of smaller fragments without spin. Its barriers differed from our DFT code's by a mean 0.004 eV (0.6% of their mean size), and by at most 0.03."], "outcome": "On the lowest proposed path DFT couldn't converge this step's saddle, so the barrier is only an estimate, which may be too high or too low. The top is no stationary point: DFT relaxed it with its reacting coordinates held where PET-MAD's path was highest, and with springs on any other bond within the adsorbate that was about to part. Its distances from the slab were held too, as a first relaxation slid away from that point or was otherwise unsound. ", "reaction_energy_eV": {"rev-vdW-DF2": 0.25, "r²SCAN+rVV10": -0.1, "optB88-vdW": 0.42, "RPBE": 0.85, "range": "0.95 eV, 235% of their mean size (0.52 eV without RPBE)", "signs": "differ"}, "in_rev-vdW-DF2": {"apart": {"SiI(CH3)3*": "I to 1 Cu", "CH3*": "C to 3 Cu", "SiI(CH3)2*": "Si to 3 Cu; I to 3 Cu"}, "at_the_top": {"bonds_to_the_slab_Å": {"I14–Cu(s)": [2.76, 2.8, 2.92]}, "own_bonds_Å": {"C1–Si5": 2.04, "Si5–C6": 1.87, "Si5–C10": 1.87, "Si5–I14": 2.6}, "bader_charge_e": 0.07, "bader_charges_e": {"C1": -0.66, "Si5": 2.34, "C6": -0.71, "C10": -0.75, "I14": -0.34}, "work_function_eV": {"clean": 5.02, "with_it": 3.67}, "d_band_centre_of_the_bonded_atoms_when_clean_eV": -2.44, "largest_move_of_a_slab_atom_Å": 0.26, "structure_Å": "C1 0.00 0.00 2.58; H2 -0.18 0.56 3.52; H3 -0.93 0.05 1.98; H4 0.86 0.46 2.07; Si5 0.34 -1.94 3.10; C6 0.81 -1.82 4.91; H7 1.68 -1.17 5.06; H8 1.03 -2.80 5.35; H9 -0.04 -1.38 5.47; C10 -1.12 -3.09 2.95; H11 -0.86 -4.08 2.55; H12 -1.54 -3.24 3.96; H13 -1.91 -2.66 2.30; I14 2.61 -3.03 2.43; Cu(s) 2.22 -4.35 0.00; Cu(s) 0.90 -2.10 0.25; Cu(s) 3.52 -2.10 0.00"}}, "notes": ["SiI(CH3)3* is taken as it lands from the gas, with no full bond from its Si to the slab. A form with one may be much lower, and may be the one in which it lands on another face.", "In RPBE the reactant lies above the free molecule at this structure, so that method's rates here mean little."], "run_times": ["a search for a fragment's poses with the learned potential PET-MAD (78 atoms): 760 s on 16 vCPUs (Intel Xeon).", "a search for a step's saddles with the learned potential PET-MAD (78 atoms): 3,208 s on 16 vCPUs (AMD EPYC).", "rev-vdW-DF2 search for a saddle and its ends in our DFT code, with the learned potential PET-MAD choosing the steps (78 atoms): 1,842 s on 16 vCPUs (AMD EPYC).", "rev-vdW-DF2 relaxation of a slab in our DFT code (64 atoms): 33 s on 16 vCPUs (AMD EPYC).", "rev-vdW-DF2 single point on a slab in our DFT code, with a search for lower electronic states, 3 runs (64 to 78 atoms): 22 to 1,271 s each on 16 vCPUs (AMD EPYC, Intel Xeon).", "r²SCAN+rVV10 single point on a slab in our DFT code, with a search for lower electronic states, 2 runs (64 to 78 atoms): 210 to 406 s each on 16 vCPUs (AMD EPYC, Intel Xeon).", "optB88-vdW single point on a slab in our DFT code, with a search for lower electronic states, 2 runs (64 to 78 atoms): 73 to 287 s each on 16 vCPUs (AMD EPYC, Intel Xeon).", "RPBE single point on a slab in our DFT code, with a search for lower electronic states, 2 runs (64 to 78 atoms): 50 to 102 s each on 16 vCPUs (AMD EPYC, Intel Xeon).", "searches for saddles and their ends with a learned potential, and not DFT (78 atoms): 6 s on one shared H100.", "rev-vdW-DF2 relaxation of a held top in our DFT code, with the learned potential PET-MAD choosing the steps (78 atoms): 235 s on 16 vCPUs (Intel Xeon).", "rev-vdW-DF2 force constants of an adsorbate by finite differences in our DFT code, 3 runs (78 atoms): 470 to 1,454 s each on 16 vCPUs (AMD EPYC, Intel Xeon)."]}